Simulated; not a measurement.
{"formula": "C6H8CdI2N4", "space_group": "C2/c", "property": "relaxed structure and formation energy", "method": {"name": "r²SCAN+rVV10", "program": "dft", "known_error": "On molecular and organic crystals with hydrogen in our tests, none with a Hubbard U, it put 14 formation energies 0.1 eV per atom below their measured enthalpies, and made volumes 5% too small, on average. Its competing phases and elements may have used any of our builds. Put on one zero, their energies agreed within 0.13 meV per atom in nine of ten, but about one magnetic run in fifty ended in another state."}, "notes": ["The values with spin–orbit coupling rest on a further run, with no atom moved. All the others leave it out.", "The hull is built from a list of measured and predicted phases of these elements, in the same method. Most of those were relaxed by a learned potential and then loosely by DFT, which in a few left the potential's cell as it was.", "The formation energy leaves out zero-point energy, which matters with so much hydrogen, and in our tests those of compounds rich in N–H bonds lay 0.06 to 0.19 eV per atom below their measured enthalpies.", "An organic compound can lie far above the hull and still keep, since its bonds change only over high barriers.", "The groups are judged by their atoms' distances, and leave out bonds to metals.", "A label such as C1 counts that element's sites, in the structure's order.", "The formation energy is relative to hcp Cd, graphite, N₂ molecules, H₂ molecules and solid I₂.", "Our list of phases has no other structure of this formula, so none was compared.", "The gap in r²SCAN+rVV10 is typically 20 to 30% too narrow, by our tests."], "values": {"formation_energy_eV_per_atom": -0.111, "energy_above_hull_meV_per_atom": 221, "cohesive_energy_eV_per_atom": 4.32, "band_gap_eV": 3.8, "gap_is_direct": false, "least_direct_gap_eV": 4.01, "density_g_per_cm3": 2.95, "volume_Å3_per_atom": 13.45, "magnetic_order": "none", "formation_energy_with_spin_orbit_eV_per_atom": -0.108, "band_gap_with_spin_orbit_eV": 3.73, "least_direct_gap_with_spin_orbit_eV": 3.94, "covalent_groups_of_non_metals_per_formula_unit": {"C3H4N2": 2}, "dimensions_of_bonding": 1, "is_polar": false, "nearest_neighbours_Å": {"N–H": 1.02, "C–H": 1.08, "C–N": 1.33, "Cd–N": 2.33, "H–I": 2.76}, "neighbours": {"Cd": "2 N at 2.33 Å (177° apart) and 4 I (2 at 2.97 and 2 at 3.02 Å) [CdN₂I₄ octahedron]", "C1 and C2": "1 H at 1.08 Å, 1 N at 1.33 to 1.34 Å and 1 C at 1.38 to 1.40 Å (N–C–C 107 to 111°)", "C3": "1 H at 1.08 Å and 2 C at 1.38 and 1.40 Å (C–C–C 105°)", "N1": "1 C at 1.33 Å, 1 N at 1.34 Å (C–N–N 106°) and 1 Cd at 2.33 Å", "N2": "1 H at 1.02 Å, 1 C at 1.34 Å and 1 N at 1.34 Å (C–N–N 112°)", "H1": "1 N at 1.02 Å, facing 1 I at 2.76 Å (N–H···I 137°)", "H2, H3 and H4": "1 C at 1.08 Å", "I": "1 H at 2.76 Å (bonded to another atom) and 2 Cd at 2.97 and 3.02 Å (Cd–I–Cd 89°)"}, "shortest_distances_of_other_pairs_Å": {"Cd–C": 3.36}, "lowest_mixture_of_other_formulas": [{"formula": "Cd(NH3)2I2", "space_group": "C2/m", "share_of_atoms": 0.524, "formation_energy_eV_per_atom": -0.53, "structure_is_by_analogy": true}, {"formula": "C3H6N6", "space_group": "P2_1/c", "share_of_atoms": 0.238, "formation_energy_eV_per_atom": -0.23}, {"formula": "C", "share_of_atoms": 0.238}], "energy_above_that_mixture_meV_per_atom": 221}, "measured": ["Measured at an unlisted temperature: a = 18.617 Å, b = 4.238 Å, c = 14.979 Å and β = 93.80° (Zhou et al., Crystal Growth & Design, 2010; COD 4502612). The relaxed volume is 4.2% smaller. In the measured cell, the relaxed fractional coordinates put every atom but H within 0.12 Å of its measured place, and every H within 0.28 Å. A measured place of H is often rough, above all where it was found with X-rays, which hardly see H and put it too near the atom that it is bonded to.", "Measured: volume 14.04 Å³/atom (296 K, diffraction)."], "structure": {"cell": {"a": 18.394, "b": 4.194, "c": 14.692, "beta": 94.44}, "sites": [["Cd", "4e", 0, 0.0557, 0.25], ["C", "8f", 0.1711, 0.1839, 0.1931], ["C", "8f", 0.1759, 0.0485, 0.559], ["C", "8f", 0.2169, 0.1331, 0.1227], ["N", "8f", 0.1066, 0.0433, 0.1739], ["N", "8f", 0.1108, 0.0958, 0.5922], ["H", "8f", 0.0677, 0.2232, 0.5643], ["H", "8f", 0.181, 0.3159, 0.2559], ["H", "8f", 0.1872, 0.1455, 0.4937], ["H", "8f", 0.2278, 0.2851, 0.8811], ["I", "8f", 0.0621, 0.4514, 0.8792]], "relaxed_in": "r²SCAN+rVV10", "before_relaxation": {"source": "a measured one from the Crystallography Open Database", "space_group": "C2/c", "cell": {"a": 18.617, "b": 4.238, "c": 14.979, "beta": 93.8}, "sites": [["Cd", "4e", 0, 0.046, 0.25], ["C", "8f", 0.1692, 0.1584, 0.1929], ["C", "8f", 0.1737, 0.0508, 0.5603], ["C", "8f", 0.2139, 0.1111, 0.1232], ["N", "8f", 0.105, 0.0345, 0.1734], ["N", "8f", 0.1095, 0.0923, 0.5923], ["H", "8f", 0.0745, 0.1901, 0.5638], ["H", "8f", 0.1827, 0.2632, 0.2459], ["H", "8f", 0.1881, 0.1198, 0.5054], ["H", "8f", 0.2386, 0.3231, 0.8794], ["I", "8f", 0.0612, 0.4616, 0.8751]]}}, "notes_on_the_results": {"notes": ["DFT reaches this structure both by itself and after a learned potential has taken the relaxation's first steps. No distortion of lower symmetry was looked for, except any that an order of spins or orbitals brings, so the crystal may be unstable against one.", "Through its 2 N and 4 I, Cd shares edges with 2 Cd. That count leaves out C.", "The strongest bonds, judged by their lengths, form chains, and the shortest contact between those is H–H at 2.46 Å. Between atoms other than H it is N–I at 3.71 Å.", "The relaxed crystal is itself among the listed phases, and the Materials Project or the COD lists a sample in its space group.", "No moments survive from a start with parallel spins.", "The band gap is indirect, from the zone-boundary point k = (1, 0, 0) to a point near k = (0, 0.5, 0). The least direct gap lies at Γ. Here k is in the reciprocal axes of the conventional cell."]}, "run_times": {"relaxation_and_ground_state": ["The learned potential PET-MAD, first guess at the structure, which DFT may not use (42 atoms): 36 s on 4 vCPUs (AMD EPYC).", "r²SCAN+rVV10 single point, 3 runs (42 atoms): from 7 s (15 k-points) to 24 s (20 k-points, spin-polarised) on 16 vCPUs (AMD EPYC), summing to 46 s.", "r²SCAN+rVV10 relaxation, 3 runs (42 atoms): from 19 s (80 k-points, 2 steps) to 36 s (20 k-points, 13 steps) on 16 vCPUs (AMD EPYC), summing to 75 s.", "r²SCAN+rVV10 single point with band energies, 2 runs (42 atoms, 20 k-points): 21 s (bands at 64 k-points) and 23 s (bands at 26 k-points) on 16 vCPUs (AMD EPYC).", "r²SCAN+rVV10+SOC single point with band energies (42 atoms, 15 k-points, bands at 12 k-points): 28 s on 16 vCPUs (AMD EPYC).", "Together these used 54 vCPU-minutes."]}}